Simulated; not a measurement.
{"material": "amorphous Si₄₂B₂₁Al₂₀P₁₇ oxide", "family": "silicate glasses and oxynitrides", "design": {"base": "Si", "second": "Al", "second_percent": 20, "third": "P", "third_percent": 17, "fourth": "B", "fourth_percent": 21, "nitrogen": 0}, "nominal_atomic_percent": {"Al": 6.94, "B": 7.29, "O": 65.28, "P": 5.9, "Si": 14.58}, "method": "The learned potential PET-MAD-S 1.6 cooled 6 melts of about 99 atoms (starting temperature 4100 to 4400 K) at 110 to 120 K/ps, with its pressure corrected to DFT's, to 45% of their starting temperature, and then to 300 K in a few ps. r²SCAN+rVV10 then relaxed each glass's atoms and volume at 0 K. Springs kept the hot anions from pairing. So fast a quench leaves more disorder than a real glass has, and the composition may really crystallise or unmix. VASP then calculated the cells in r²SCAN+rVV10 at one k-point, without spin. A cell counts as relaxed if no force is over 0.15 eV/Å. A learned potential proposes how the ions follow a strain or a field, and directions in which it slides are pinned. That can leave one cell's modulus a fifth too high. The moduli are Voigt's averages, an upper bound. Neighbours are counted within 1.32 times the cation's usual distance to its three nearest anions, and their means are over the cations. The mean bond length averages each kind of bond's median. The formation energy is from the elements' crystals and molecules, whose runs had their own cutoff and k-meshes, with no correction. The electrons' responses are plain r²SCAN's. The spectrum is of independent electrons on a finer mesh, with the empty bands raised by HSE06's shift. Tauc's line is fitted where α is 30,000 to 200,000 per cm, and no gap is given where it ends well below the cells' lowest transitions. The index is at 633 nm, from ε∞ in a finite field, with that spectrum's dispersion.", "check_against_measurements": {"summary": "Against measurements on dense films and bulk glasses of oxides and oxynitrides, this method's mean error, and its root-mean-square error in a change, were: density 1% low and 5% (45 cases); Young's modulus 18% low and 21% (29 cases); index 1% high and 3% (34 cases); dielectric constant κ 3% low and 37% (76 cases); Tauc gap 13% low and 23% (31 cases, and 1 with no value). Over amorphous materials of all sorts, they were 1% high and 2% for 50 bond lengths, and 1% high and 13% for 53 coordination numbers. No formation energy or thermal conductivity was compared.", "properties": {"density": {"bar": "met", "least_change_taken_as_resolved": "12%"}, "Young's modulus": {"bar": "missed, with an error in a change of 21% (23% among films), against a bar of 11% and 64% for predicting no change", "least_change_taken_as_resolved": "26%"}, "refractive index": {"bar": "missed, with an error in a change of 4.1% among films, against a bar of 3.5% and 19% for predicting no change", "least_change_taken_as_resolved": "7%"}, "dielectric constant κ": {"bar": "missed, with an error in a change of 37% (45% among films), against a bar of 15% and 90% for predicting no change", "least_change_taken_as_resolved": "57%"}, "Tauc gap": {"bar": "missed, with an error in a change of 23%, against a bar of 9% and 39% for predicting no change", "least_change_taken_as_resolved": "26%"}, "mean bond length": {"bar": "missed, with an error in a change of 2.7% among films, against a bar of 2% and 22% for predicting no change", "least_change_taken_as_resolved": "4%"}, "mean coordination number": {"bar": "missed, with an error in a change of 13% (15% among films), against a bar of 10% and 69% for predicting no change", "least_change_taken_as_resolved": "17%"}}}, "density_g_per_cm3": {"mean": 2.236, "standard_error": 0.054, "cells": 6}, "youngs_modulus_gpa": {"mean": 55.026, "standard_error": 4.767, "cells": 6}, "refractive_index": {"mean": 1.462, "standard_error": 0.006, "cells": 4}, "static_dielectric_constant": {"mean": 3.9, "standard_error": 0.044, "cells": 4}, "tauc_gap_ev": {"mean": 7.494, "standard_error": 0.055, "cells": 4}, "mean_coordination": {"mean": 3.86, "standard_error": 0.03, "cells": 6}, "mean_bond_length_angstrom": {"mean": 1.595, "standard_error": 0.003, "cells": 6}, "formation_energy_ev_per_atom": {"mean": -2.796, "standard_error": 0.006, "cells": 6}, "reuss_lower_bound_on_youngs_modulus_gpa": 42.753, "neighbours": {"Al": {"O": {"number": 4.214, "median_distance_angstrom": 1.764}}, "B": {"O": {"number": 3.093, "median_distance_angstrom": 1.379}}, "O": {"Al": {"number": 0.455, "median_distance_angstrom": 1.764}, "B": {"number": 0.342, "median_distance_angstrom": 1.379}, "P": {"number": 0.36, "median_distance_angstrom": 1.529}, "Si": {"number": 0.897, "median_distance_angstrom": 1.617}}, "P": {"O": {"number": 4.0, "median_distance_angstrom": 1.529}}, "Si": {"O": {"number": 4.011, "median_distance_angstrom": 1.617}}}, "spectrum": {"note": "Near and below the gap it includes the defect states that so fast a quench leaves.", "photon_energy_ev": [6.5, 7.0, 7.5, 8.0, 8.5, 9.0, 9.5, 10.0, 10.5], "epsilon_2": [0.002, 0.007, 0.03, 0.079, 0.18, 0.354, 0.641, 1.013, 1.388]}, "notes_on_the_results": {"remarks": ["HSE06's highest filled and lowest empty levels at Γ, which may be a defect's, lie 6.02, 6.55, 6.60, 6.13 eV apart in the cells. It puts the six levels on each side of the gap 1.13 eV further apart, on average, than r²SCAN does.", "Tauc's line is fitted to the cells' mean r²SCAN spectrum of independent electrons, raised by that much, where α is 30,000 to 200,000 cm⁻¹. α first reaches 10,000 cm⁻¹ at 7.70 eV and 100,000 cm⁻¹ at 9.10 eV.", "The cells' own indices are 1.473, 1.446, 1.461, 1.466, and those cells' mean density is 2.156 g/cm³."]}, "run_times": ["melt and quench on the learned potential PET-MAD-S 1.6 (with VASP's single points, to correct its pressure), 6 runs (97 to 101 atoms): 5,599 to 6,544 s each on 4 vCPUs (AMD EPYC).", "r²SCAN+rVV10 relaxation in VASP, 6 runs (97 to 101 atoms): 221 to 1,245 s each on 16 vCPUs (AMD EPYC).", "r²SCAN response to a field in VASP, 4 runs (97 to 101 atoms): 844 to 1,898 s each on 16 vCPUs (AMD EPYC, Intel Xeon).", "r²SCAN+rVV10 force constants in VASP, 4 runs (97 to 101 atoms): 592 to 820 s each on 16 vCPUs (AMD EPYC, Intel Xeon).", "r²SCAN+rVV10 elastic constants in VASP, 6 runs (97 to 101 atoms): 474 to 1,150 s each on 16 vCPUs (AMD EPYC).", "HSE06 levels in VASP, 4 runs (97 to 101 atoms): 59 to 183 s each on 16 vCPUs (AMD EPYC).", "r²SCAN optical spectrum in VASP, 4 runs (97 to 101 atoms): 344 to 690 s each on 16 vCPUs (AMD EPYC).", "r²SCAN response to a field in VASP (again, by damped steps, as the Born charges had missed their sum rule), 3 runs (97 to 101 atoms): 1,078 to 2,713 s each on 16 vCPUs (AMD EPYC, Intel Xeon)."]}